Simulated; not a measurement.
{"material": "Pm-3m ScAl₃(100) on P6₃/mmc Co(10-10)", "family": "joints between two conductors", "design": {"substrate": "Co", "film": "ScAl3", "fit": 1}, "method": "One abrupt interface between two stoichiometric slabs in vacuum, at 0 K, with the film strained to the substrate. Each crystal was relaxed beforehand in r²SCAN+rVV10 in VASP. The learned potential PET-MAD ranked its faces and endings, and with D3 chose the arrangement, and but for a ferromagnet set the film's thinning and inner displacements and each slab's far face, which DFT holds as they are. r²SCAN+rVV10 in our DFT code (PAW, 480 eV, dipole correction) relaxed up to 6 Å on each side of the interface, and the same atoms of each slab alone, for up to three pairs of endings. The values are those of the pair with the highest work of separation less what its two cuts cost in the potential.", "check_against_measurements": {"summary": "The works were compared with published values for 30 pairs. The 6 pairs of solid elements, whose values rest on estimated surface energies, were 0.27 J/m² off (root mean square), but the 24 of a metal on a carbide, nitride or boride, mostly measured as liquid drops and then raised by 28% (the median by which the solid metals' calculated surface energies exceed their liquids' measured surface tensions), were 1.3 J/m² too high on average, and their differences hardly beat predicting none (1.15 against 1.26 J/m²). The work functions of 41 faces, nearly all of elements, were 0.31 eV off, and 0.11 eV too low on average. Works between other compounds, and the distance, are unchecked. About a fifth of the library was added after this comparison: most of its magnets, ordered alloys and semimetals, every crystal of over 24 atoms, and those with Pr, Nd or a noble gas.", "properties": {"work of separation": {"bar": "missed, with an error in a change of 1.18 J/m², against a bar of 0.45 and 1.44 for predicting no change", "least_change_taken_as_resolved": "1.45 J/m²"}, "contact potential": {"bar": "missed, with an error in a change of 0.41 eV, against a bar of 0.30 and 0.82 for predicting no change", "least_change_taken_as_resolved": "0.45 eV"}}}, "known_limit": "Where a line on other endings gives only their values, their warnings weren't printed. Such an ending may have a field, charge in its bands, next to no gap or rearranged atoms, as about half of those in a test of junctions did.", "warnings": ["Nothing tests whether the two crystals would react, or whether this interface could be grown. Other faces, endings or oxygen contents can give very different values."], "substrate": {"formula": "Co", "space_group": "P6_3/mmc", "lattice_lengths_A": [2.466, 2.466, 4.003], "face": "(10-10)", "cells_in_the_ending": 1, "outer_planes_before_relaxing": "Co, Co at 0.7 Å, Co at 2.1 Å, Co at 2.8 Å", "bare_work_function_eV": 4.83}, "film": {"formula": "ScAl3", "space_group": "Pm-3m", "lattice_lengths_A": [4.079, 4.079, 4.079], "face": "(100)", "cells_in_the_ending": 1, "outer_planes_before_relaxing": "Al₂, ScAl at 2.0 Å", "bare_work_function_eV": 4.37}, "fit": "3 cells of ScAl₃(100) on 5 of Co(10-10), with [010] along [0001], in 49.4 Å² and 96 atoms; the film is strained by +0.8% and −1.9% in the plane and +0.6% along its normal", "values": {"work_of_separation_J_per_m2": 3.66, "shortest_distance_across_A": 2.28, "contact_potential_eV": -0.46}, "standard_errors": {"work_of_separation_J_per_m2": 0.09, "contact_potential_eV": 0.34, "shortest_distance_across_A": 0.02}, "definitions": {"work_of_separation_J_per_m2": "The energy to part the interface into two relaxed slabs, with the film still strained.", "shortest_distance_across_A": "The shortest distance between an atom of the substrate and one of the film.", "contact_potential_eV": "The film's work function less the substrate's, on the bare faces that join.", "standard_errors": "Rough allowances for tied endings, a field in a slab or charge in r²SCAN's bands. They aren't statistical, and leave out the method's own error."}, "search": ["the learned potential PET-MAD, with D3's dispersion, relaxed 32 placings of 2 pairs of endings, and has a work of separation of 4.55 J/m² for this one", "Co ends, before relaxing and in one cell of its face, in Co, Co at 0.7 Å, Co at 2.1 Å, Co at 2.8 Å", "ScAl₃ ends, before relaxing and in one cell of its face, in Al₂, ScAl at 2.0 Å", "the potential has no spin, and was given Ni in place of Co", "in the search, ferromagnetic Co kept its bulk's structure throughout"], "other_endings": ["in the same DFT with ScAl₃ ending in ScAl, Al₂ at 2.0 Å, which ranks 0.15 J/m² behind: contact potential −1.14 eV and work of separation 3.49 J/m²", "another pair of endings ties with the first, in this ranking or in the potential's alone, so its values could have come first"], "bonding": "shortest distance across 2.28 Å (Al–Co, the film's atom first); contacts within 1.17 times their covalent radii and 0.7 Å of both atoms' shortest: Al–Co 32.4 per nm² at 2.28–2.71 Å", "structure": {"cell_A": [[0.0, 4.003, 0.0], [-12.331, 0.0, 0.0], [0.0, 0.0, 38.4]], "symbols": "Co Co Co Co Co Co Co Co Co Co Co Co Co Co Co Co Co Co Co Co Co Co Co Co Co Co Co Co Co Co Co Co Co Co Co Co Co Co Co Co Co Co Co Co Co Co Co Co Co Co Co Co Co Co Co Co Co Co Co Co Sc Al Al Al Sc Al Al Al Sc Al Al Al Sc Al Al Al Sc Al Al Al Sc Al Al Al Sc Al Al Al Sc Al Al Al Sc Al Al Al", "substrate_atoms": 60, "positions_from_the_learned_potential_A": [[-8.63, 3.0, 7.46], [-9.86, 1.0, 8.18], [-7.4, 3.0, 9.6], [-8.63, 1.0, 10.31], [-8.63, 3.0, 11.74], [-9.86, 1.0, 12.45], [-7.4, 3.0, 13.87], [-8.63, 1.0, 14.58], [-8.63, 3.0, 16.01], [-9.86, 1.0, 16.72], [-7.4, 3.0, 18.14], [-8.63, 1.0, 18.86], [-6.17, 3.0, 7.46], [-7.4, 1.0, 8.18], [-4.93, 3.0, 9.6], [-6.17, 1.0, 10.31], [-6.17, 3.0, 11.74], [-7.4, 1.0, 12.45], [-4.93, 3.0, 13.87], [-6.17, 1.0, 14.58], [-6.17, 3.0, 16.01], [-7.4, 1.0, 16.72], [-4.93, 3.0, 18.14], [-6.17, 1.0, 18.86], [-3.7, 3.0, 7.46], [-4.93, 1.0, 8.18], [-2.47, 3.0, 9.6], [-3.7, 1.0, 10.31], [-3.7, 3.0, 11.74], [-4.93, 1.0, 12.45], [-2.47, 3.0, 13.87], [-3.7, 1.0, 14.58], [-3.7, 3.0, 16.01], [-4.93, 1.0, 16.72], [-2.47, 3.0, 18.14], [-3.7, 1.0, 18.86], [-1.23, 3.0, 7.46], [-2.47, 1.0, 8.18], [-0.0, 3.0, 9.6], [-1.23, 1.0, 10.31], [-1.23, 3.0, 11.74], [-2.47, 1.0, 12.45], [-0.0, 3.0, 13.87], [-1.23, 1.0, 14.58], [-1.23, 3.0, 16.01], [-2.47, 1.0, 16.72], [-0.0, 3.0, 18.14], [-1.23, 1.0, 18.86], [-11.1, 3.0, 7.46], [-12.33, 1.0, 8.18], [-9.86, 3.0, 9.6], [-11.1, 1.0, 10.31], [-11.1, 3.0, 11.74], [-12.33, 1.0, 12.45], [-9.86, 3.0, 13.87], [-11.1, 1.0, 14.58], [-11.1, 3.0, 16.01], [-12.33, 1.0, 16.72], [-9.86, 3.0, 18.14], [-11.1, 1.0, 18.86], [-7.91, 0.93, 30.91], [-5.85, 2.94, 30.94], [-5.85, 0.94, 28.9], [-7.91, 2.93, 28.9], [-7.91, 0.93, 26.82], [-5.85, 2.93, 26.82], [-5.87, 0.93, 24.8], [-7.92, 2.93, 24.76], [-7.89, 0.93, 22.72], [-5.84, 2.94, 22.76], [-5.67, 0.94, 20.93], [-7.86, 2.95, 20.36], [-3.8, 0.93, 30.91], [-1.74, 2.94, 30.94], [-1.74, 0.94, 28.9], [-3.8, 2.93, 28.9], [-3.8, 0.93, 26.82], [-1.74, 2.93, 26.82], [-1.72, 0.93, 24.79], [-3.8, 2.93, 24.81], [-3.79, 0.93, 22.87], [-1.76, 2.94, 22.73], [-1.99, 0.94, 20.86], [-3.82, 2.97, 20.3], [-12.02, 0.93, 30.91], [-9.96, 2.94, 30.94], [-9.96, 0.94, 28.9], [-12.02, 2.93, 28.9], [-12.02, 0.93, 26.82], [-9.96, 2.93, 26.82], [-9.97, 0.93, 24.75], [-12.01, 2.93, 24.74], [-12.04, 0.93, 22.68], [-9.96, 2.93, 22.69], [-9.92, 0.93, 20.77], [-12.06, 2.93, 20.36]], "relaxed_positions_A": [[-8.63, 3.0, 7.46], [-9.86, 1.0, 8.18], [-7.4, 3.0, 9.6], [-8.63, 1.0, 10.31], [-8.63, 3.0, 11.74], [-9.86, 1.0, 12.45], [-7.39, 3.0, 13.88], [-8.65, 1.0, 14.56], [-8.67, 3.0, 16.0], [-9.86, 0.99, 16.79], [-7.4, 3.0, 18.02], [-8.56, 0.98, 18.89], [-6.17, 3.0, 7.46], [-7.4, 1.0, 8.18], [-4.93, 3.0, 9.6], [-6.17, 1.0, 10.31], [-6.17, 3.0, 11.74], [-7.4, 1.0, 12.45], [-4.92, 3.0, 13.87], [-6.15, 1.0, 14.58], [-6.13, 3.0, 16.01], [-7.44, 1.0, 16.59], [-4.95, 2.99, 18.24], [-6.26, 1.0, 18.59], [-3.7, 3.0, 7.46], [-4.93, 1.0, 8.18], [-2.47, 3.0, 9.6], [-3.7, 1.0, 10.31], [-3.7, 3.0, 11.74], [-4.93, 1.0, 12.45], [-2.48, 3.0, 13.86], [-3.7, 1.0, 14.59], [-3.7, 3.0, 16.04], [-4.88, 0.99, 16.75], [-2.46, 2.99, 18.29], [-3.74, 0.97, 19.16], [-1.23, 3.0, 7.46], [-2.47, 1.0, 8.18], [0.0, 3.0, 9.6], [-1.23, 1.0, 10.31], [-1.23, 3.0, 11.74], [-2.47, 1.0, 12.45], [-0.01, 3.0, 13.88], [-1.25, 1.0, 14.58], [-1.28, 3.0, 16.01], [-2.52, 0.99, 16.78], [-0.02, 2.99, 18.0], [-1.15, 0.99, 18.65], [-11.1, 3.0, 7.46], [-12.33, 1.0, 8.18], [-9.86, 3.0, 9.6], [-11.1, 1.0, 10.31], [-11.1, 3.0, 11.74], [-12.33, 1.0, 12.45], [-9.87, 3.0, 13.85], [-11.09, 1.0, 14.57], [-11.06, 3.0, 16.0], [-12.31, 1.0, 16.6], [-9.87, 2.99, 18.27], [-11.17, 0.98, 18.83], [-7.9, 0.94, 30.92], [-5.84, 2.95, 30.95], [-5.84, 0.95, 28.91], [-7.9, 2.94, 28.91], [-7.9, 0.94, 26.83], [-5.84, 2.94, 26.83], [-5.85, 0.94, 24.8], [-7.91, 2.94, 24.76], [-7.87, 0.94, 22.7], [-5.84, 2.94, 22.69], [-5.7, 0.94, 20.8], [-7.89, 2.96, 20.43], [-3.79, 0.94, 30.92], [-1.73, 2.95, 30.95], [-1.73, 0.95, 28.91], [-3.79, 2.94, 28.91], [-3.79, 0.94, 26.83], [-1.73, 2.94, 26.83], [-1.72, 0.94, 24.8], [-3.79, 2.94, 24.8], [-3.79, 0.94, 22.8], [-1.74, 2.94, 22.7], [-1.88, 0.94, 20.82], [-3.78, 2.96, 20.57], [-12.01, 0.94, 30.92], [-9.95, 2.95, 30.95], [-9.95, 0.95, 28.91], [-12.01, 2.94, 28.91], [-12.01, 0.94, 26.83], [-9.95, 2.94, 26.83], [-9.95, 0.94, 24.77], [-12.0, 2.94, 24.76], [-12.03, 0.94, 22.69], [-9.95, 2.95, 22.7], [-9.94, 0.95, 20.81], [-12.02, 2.96, 20.41]], "largest_force_eV_per_A": 0.062}, "run_times": ["structure search with the learned potential PET-MAD and D3 (96 atoms): 119 s on 16 vCPUs (AMD EPYC).", "r²SCAN+rVV10 relaxation of a slab in our DFT code, 5 runs (36 to 96 atoms): 17 to 744 s each on 16 vCPUs (AMD EPYC, Intel Xeon).", "r²SCAN+rVV10 single point of a slab in our DFT code, 2 runs (96 atoms): 240 to 284 s each on 60 vCPUs (AMD EPYC).", "r²SCAN+rVV10 single point of a slab in our DFT code, 3 runs (36 to 60 atoms): 12 to 272 s each on 16 vCPUs (AMD EPYC, Intel Xeon)."]}